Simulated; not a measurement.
{"step": "Mo(C2H5)F5* → Mo(C2H4)F5* + H*", "face": "Mo(110)", "about": "Part of a network of reactions for the thermal atomic layer deposition of Mo on itself. The slab was cut from the crystal at rev-vdW-DF2's lattice (a = 3.149 Å), and is 6.7 Å thick, with its lowest 50% of atoms held. In rev-vdW-DF2's tests of this slab with Cl, CO and an adatom, a finer k-mesh than the energies' moved an energy of adsorption by up to 0.03 eV (1.5%), a wider cell (where the site was the same) by 0.02 eV (0.8%), and more held layers by 0.02 eV (0.9%), where the percentages are of those energies' mean size. ", "method": "Plane-wave PAW DFT in our DFT code. rev-vdW-DF2 made the structures and vibrations, from starts that learned potentials proposed, and r²SCAN+rVV10, optB88-vdW and RPBE are single points on those structures. optB88-vdW is close kin to rev-vdW-DF2, so their agreement shows little, and RPBE has no dispersion, so it binds large fragments too weakly. A star marks what is adsorbed. Each fragment is alone in its cell on a clean face, where a film that grows is crowded and rough. Energies are electronic, with no zero-point energy unless they say so. The slab is Mo64, with its lowest 32 atoms held, in a cell of 1.12 nm² by 25 Å, with a dipole correction. Its k-mesh is 2×2 shifted for structures and 3×3 for energies, which are extrapolated from a Gaussian smearing of 0.2 eV. Each energy had a search for lower electronic states. rev-vdW-DF2's also tested for a magnet, and the other methods have spin only where it found one. Wavenumbers are with the slab held still, so by the reduced mass the stretch of a bond to one of its atoms is too low, by up to about half where that atom is much the lighter. Reactants and products are each at their lowest found, and apart, from runs that aren't among those timed here. Atoms count as bonded within 1.22 times the sum of their covalent radii plus 0.1 Å, and hollows of different stacking aren't told apart.", "search": "The learned potential PET-MAD began 36 scans and 80 guesses with the bonds half made, and refined the lowest, which it also tried at 24 other places. Another learned potential climbed from 32 copies of the lowest tops. DFT tried 3 of the lowest paths, and a lower one may exist. Moves between sites and conformers are taken to be faster than the step. One calculator jumped between all these structures, which is the likely cause of any warning on its trajectory's energy.", "known_errors": ["Against 15 barriers of small molecules on Ru, Rh, Ir and NiAl, derived from measurements (three are those of functionals that match molecular beams, one of them RPBE), the mean absolute error was 0.41 eV (46% of the mean size) in rev-vdW-DF2, 0.50 (55%) in r²SCAN+rVV10, 0.35 (39%) in optB88-vdW and 0.16 (18%) in RPBE. On average rev-vdW-DF2 put the 7 from the gas 0.56 eV (77%) too low, the 5 splittings on the surface 0.29 eV (31%) too low and the 3 recombinations 0.28 eV (22%) too high. In rev-vdW-DF2, 29 differences between them of over 0.2 eV (0.87 on average) were 58% off, and 86% had the right sign. So rev-vdW-DF2 missed our pass mark (0.2 eV and 25%, with differences under 50% off and 85% right in sign). RPBE met it. Trends between faces are barely tested. No measured case had a halogen, a precursor or a large ligand, or was on Mo or a silicide.", "In all 26 whole reactions that were checked against tabulated enthalpies (of metal halides, carbonyls and RuO₄), all four methods put the way from the gaseous precursor to the film too far uphill, by a mean 1.6 to 1.9 eV a molecule (47% to 57% of the mean size). Their spread doesn't show this error, and how it's shared among the steps is unknown.", "A random 162 steps were searched again on PET-MAD alone, about three times as hard and from another seed. In rev-vdW-DF2 its top was over 0.1 eV lower (about 14% of a typical barrier) in 24, and that much higher in 11. Only 10 of the lower ones were converged saddles that lead to the products, and those were at most 0.5 eV lower.", "As a test of the program alone, VASP made r²SCAN+rVV10 single points on the same structures for 1099 steps of smaller fragments without spin. Its barriers differed from our DFT code's by a mean 0.004 eV (0.6% of their mean size), and by at most 0.03."], "outcome": "On the lowest proposed path DFT couldn't converge this step's saddle, so the barrier is only an estimate, which may be too high or too low. The top is no stationary point: DFT relaxed it with its reacting coordinates held where PET-MAD's path was highest, and with springs on any other bond within the adsorbate that was about to part. ", "in_rev-vdW-DF2": {"apart": {"Mo(C2H4)F5*": "Mo to 4 Mo; C to 2 Mo; H to 1 Mo (×2); C to 3 Mo; F to 1 Mo (×3)", "H*": "H to 3 Mo"}, "at_the_top": {"bonds_to_the_slab_Å": {"Mo1–Mo(s)": [2.55, 2.89, 3.01, 3.14], "C5–Mo(s)": [2.36], "H6–Mo(s)": [1.85, 2.06], "F9–Mo(s)": [2.08], "F10–Mo(s)": [2.13], "F12–Mo(s)": [2.1], "F13–Mo(s)": [2.18, 2.21]}, "own_bonds_Å": {"Mo1–C2": 2.26, "C2–C5": 1.47, "Mo1–F9": 2.07, "Mo1–F10": 2.1, "Mo1–F11": 1.94, "Mo1–F12": 2.03, "Mo1–F13": 2.43}, "bader_charge_e": -2.09, "bader_charges_e": {"Mo1": 1.69, "C2": -0.18, "C5": -0.22, "F9": -0.67, "F10": -0.67, "F11": -0.61, "F12": -0.65, "F13": -0.71}, "work_function_eV": {"clean": 4.84, "with_it": 5.43}, "d_band_centre_of_the_bonded_atoms_when_clean_eV": -0.21, "largest_move_of_a_slab_atom_Å": 0.14, "wavenumbers_cm-1": "874i 43 77 97 113 130 147 173 185 197 233 245 277 284 296 317 343 360 368 390 408 422 458 551 568 721 776 895 998 1047 1090 1185 1354 1392 1464 2768 2972 3020 3053"}}, "notes": ["Mo(C2H5)F5* has no energy, as it relaxed to Mo(C2H5)F3* + 2 F*."], "run_times": ["a search for a fragment's poses with the learned potential PET-MAD (77 atoms): 633 s on 16 vCPUs (AMD EPYC).", "a search for a step's saddles with the learned potential PET-MAD (77 atoms): 2,773 s on 16 vCPUs (AMD EPYC).", "rev-vdW-DF2 search for a saddle and its ends in our DFT code, with the learned potential PET-MAD choosing the steps, 2 runs (77 atoms): 511 to 1,630 s each on 16 vCPUs (AMD EPYC, Intel Xeon).", "rev-vdW-DF2 relaxation of a slab in our DFT code (64 atoms): 29 s on 16 vCPUs (AMD EPYC).", "rev-vdW-DF2 single point on a slab in our DFT code, with a search for lower electronic states, 3 runs (64 to 77 atoms): 20 to 397 s each on 16 vCPUs (AMD EPYC).", "r²SCAN+rVV10 single point on a slab in our DFT code, with a search for lower electronic states, 2 runs (64 to 77 atoms): 166 to 845 s each on 16 vCPUs (AMD EPYC, Intel Xeon).", "optB88-vdW single point on a slab in our DFT code, with a search for lower electronic states, 2 runs (64 to 77 atoms): 41 to 126 s each on 16 vCPUs (AMD EPYC, Intel Xeon).", "RPBE single point on a slab in our DFT code, with a search for lower electronic states, 2 runs (64 to 77 atoms): 45 to 57 s each on 16 vCPUs (AMD EPYC).", "searches for saddles and their ends with a learned potential, and not DFT (77 atoms): 12 s on one shared H100.", "rev-vdW-DF2 force constants of an adsorbate by finite differences in our DFT code, 3 runs (77 atoms): 503 to 742 s each on 16 vCPUs (AMD EPYC, Intel Xeon)."]}